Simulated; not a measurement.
{"formula": "Ba4CaSe5", "space_group": "R-3m", "property": "orbital make-up of the electronic states", "method": {"name": "r²SCAN+rVV10, with Löwdin's projections of the states", "program": "our DFT code", "known_error": "In our tests on 61 crystals, our DFT code and VASP agreed within 0.05 eV on a centre and 1 point on a share nine times in ten, but another choice of orbitals often changes a share by 10 to 60% of itself, and typically moves a centre by 0.1 eV, or by 0.3 for an early metal's d and 0.7 for a metal's p."}, "notes": ["Our DFT code projects the states on free atoms' orbitals, made orthogonal by Löwdin's method, and our own script averages over energy, so counts and shares are approximate.", "A shell's centre is the mean energy of the middle 80% of its filled states, over all its element's atoms, and its marks are the means around their 10% and 90% points. Its count includes its share of the bonds, so a formally empty shell has one too.", "Energies are from the valence-band top, and states are counted down to −17 eV. A shell may have gaps between its marks, so its centre is a mean and needn't be a level. Weight in a distant band can pull a mark far out, and the centre too.", "The shares of the highest filled and the lowest empty state are means over any states that are degenerate with them. Those within 0.3 eV can differ, since a flatter band nearby can outweigh that state.", "The rest of the states lies in shells that aren't named, such as most elements' outer s, or in no orbital, as between the atoms. Most metals' empty p shells aren't projected on, so their neighbours' counts and shares take in part of that weight.", "The empty d shells of Ba and Ca are projected on for the shares, and not for the counts.", "The d shells of Ba and Ca are wide enough to take in part of the neighbours' states, so their weight in the filled states can be too high.", "These states are calculated without spin–orbit coupling, which would split Ba 5p and Se 4p.", "The remaining notes are on the crystal's structure and ground state.", "The gap in r²SCAN+rVV10 is typically 20 to 30% too narrow, by our tests."], "structure": {"cell": {"a": 4.571, "c": 56.197}, "sites": [["Ba", "6c", 0, 0, 0.2013], ["Ba", "6c", 0, 0, 0.396], ["Ca", "3a", 0, 0, 0], ["Se", "3b", 0, 0, 0.5], ["Se", "6c", 0, 0, 0.0974], ["Se", "6c", 0, 0, 0.3053]], "relaxed_in": "r²SCAN+rVV10", "starting_structure": "a calculated one from the Alexandria database"}, "values": {"filled_shells": {"Ba 5p": {"electrons_per_atom": 6.0, "centre_eV": -11.98, "lower_mark_eV": -12.6, "upper_mark_eV": -10.9}, "Se 4p": {"electrons_per_atom": 5.5, "centre_eV": -1.01, "lower_mark_eV": -1.8, "upper_mark_eV": -0.4}}, "shares_within_0.3_eV_of_the_valence_band_top_percent": {"Se 4p": 90, "Ba 5d": 6, "Ca 3d": 1, "the rest": 3}, "shares_within_0.3_eV_of_the_conduction_band_bottom_percent": {"Ba 5d": 88, "Ca 3d": 7, "Se 4p": 3, "the rest": 2}, "shares_of_the_highest_filled_state_percent": {"Se 4p": 96, "the rest": 4}, "shares_of_the_lowest_empty_state_percent": {"Ba 5d": 89, "Ca 3d": 8, "the rest": 2}}, "ground_state": {"method": "r²SCAN+rVV10", "program": "our DFT code", "energy_above_hull_meV_per_atom": 27, "magnetic_order": "none"}, "notes_on_the_results": {"notes": ["The highest energy at which Ba 5p holds most of the states is −11.77 eV, and the next band begins 0.40 eV above that."]}, "run_times": {"this_property": ["Our DFT code, r²SCAN+rVV10 single point with density of states, 2 runs (10 atoms, 7×7×7 k-mesh, 14×14×14 k-mesh for the density of states): 44 to 45 s each on 16 vCPUs (AMD EPYC).", "Of these, the runs added for the analysis of the shells (methods run: r²SCAN+rVV10) used 12 vCPU-minutes.", "Of these, the runs added for the analysis of the band edges (methods run: r²SCAN+rVV10) used 12 vCPU-minutes.", "A calculation may also rest on runs that weren't added for it."]}}